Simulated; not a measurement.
{"material": "amorphous Ge₄₁Te₅₉", "family": "selector and phase-change alloys", "design": {"base": "Te", "second": "Ge", "second_percent": 41, "third": null, "third_percent": 0, "fourth": null, "fourth_percent": 0}, "nominal_atomic_percent": {"Ge": 41.0, "Te": 59.0}, "method": "One cell of this glass, which learned potentials quenched from the melt and DFT then relaxed. One cell's values scatter about the glass's. The melts were cooled under a load, which was chosen to bring six trial glasses near their measured densities. So fast a quench leaves more disorder than a real glass has, and the composition may really crystallise or unmix. VASP then calculated the cells in r²SCAN+rVV10 at one k-point, without spin. A cell counts as relaxed if no force is over 0.15 eV/Å. A learned potential proposes how the ions follow a strain or a field, and directions in which it slides are pinned. That can leave one cell's modulus a fifth too high. The moduli are Voigt's averages, an upper bound. Neighbours are counted within 0.4 Å of the sum of their covalent radii but not across four-membered rings, and their means are over the atoms. The mean bond length averages each kind of bond's median. The formation energy is from the elements' crystals and molecules, whose runs had their own cutoff and k-meshes, with no correction. The electrons' responses are plain r²SCAN's. The spectrum is of independent electrons on a finer mesh, with the empty bands raised by HSE06's shift. Tauc's line is fitted where α is 100,000 to 400,000 per cm. The index is at 1550 nm, from that spectrum alone. The index leaves out the defects' absorption, below the Tauc gap or under 0.25 eV in r²SCAN. A nearly gapless cell's index can be a fifth from the others'.", "check_against_measurements": {"summary": "Against measurements on chalcogenide films and glasses, this method's mean error, and its root-mean-square error in a change, were: density 3% low and 4% (32 cases, and 1 with no value); Young's modulus 14% low and 20% (32 cases); index 7% high and 11% (18 cases); dielectric constant κ 4% high and 24% (8 cases, and 2 with no value); Tauc gap 22% low and 29% (27 cases). Over amorphous materials of all sorts, they were 1% high and 2% for 50 bond lengths, and 1% high and 13% for 53 coordination numbers. Between like materials the Tauc gap did no better than predicting no change. There were too few cases to judge dielectric constant κ. No formation energy or thermal conductivity was compared.", "properties": {"density": {"bar": "met", "least_change_taken_as_resolved": "10%"}, "Young's modulus": {"bar": "missed, with an error in a change of 20%, against a bar of 13% and 44% for predicting no change", "least_change_taken_as_resolved": "22%"}, "refractive index": {"bar": "missed, with an error in a change of 11%, against a bar of 3.5% and 22% for predicting no change", "least_change_taken_as_resolved": "13%"}, "mean bond length": {"bar": "missed, with an error in a change of 2.7% among films, against a bar of 2% and 22% for predicting no change", "least_change_taken_as_resolved": "4%"}, "mean coordination number": {"bar": "missed, with an error in a change of 13% (15% among films), against a bar of 10% and 69% for predicting no change", "least_change_taken_as_resolved": "17%"}}, "failed": {"Tauc gap, between like materials": "an error in a change of 29%, against a bar of 9% and 24% for predicting no change"}}, "atoms_in_the_cell": {"Ge": 41, "Te": 59}, "density_g_per_cm3": 5.473, "youngs_modulus_gpa": 25.538, "mean_coordination": 2.8, "mean_bond_length_angstrom": 2.714, "formation_energy_ev_per_atom": 0.065, "refractive_index": 4.47, "tauc_gap_ev": 0.468, "bulk_modulus_gpa": 19.342, "shear_modulus_gpa": 9.976, "hse06_gap_between_levels_at_gamma_ev": 0.628, "failures": ["It gave no response to a field. Its gap in r²SCAN is under 0.25 eV, which is too narrow for a finite field."], "structure_from_the_learned_potential": {"cubic_cell_side_angstrom": 14.605, "positions_angstrom": {"Ge": [[10.836, 7.054, 14.07], [1.815, 7.906, 5.971], [8.247, 0.189, 4.07], [9.121, 4.049, 1.815], [6.642, 9.072, 9.966], [1.818, 10.36, 5.961], [10.748, 3.376, 8.631], [11.031, 1.302, 11.474], [8.712, 11.72, 10.66], [3.252, 9.4, 10.611], [3.756, 13.6, 9.726], [10.47, 5.56, 7.355], [6.87, 12.453, 6.312], [4.925, 11.247, 3.344], [8.46, 7.046, 7.275], [13.226, 14.249, 3.198], [10.797, 11.256, 1.341], [12.68, 8.385, 6.268], [5.632, 1.31, 12.996], [8.872, 4.206, 4.303], [0.677, 2.095, 5.284], [11.761, 0.547, 0.457], [11.492, 10.521, 8.716], [0.165, 1.13, 1.827], [3.362, 11.853, 13.754], [11.523, 7.249, 3.067], [6.959, 10.578, 0.214], [8.536, 14.478, 14.601], [5.123, 5.407, 6.294], [7.623, 4.751, 13.312], [3.734, 3.187, 9.322], [0.632, 9.947, 9.437], [2.648, 2.932, 3.983], [0.441, 6.657, 0.218], [5.544, 1.262, 6.921], [9.456, 14.513, 8.031], [1.534, 5.008, 3.176], [14.49, 2.099, 9.789], [2.266, 2.598, 13.326], [3.207, 9.452, 0.224], [8.049, 8.035, 11.646]], "Te": [[7.114, 5.283, 8.83], [12.136, 9.064, 0.757], [1.365, 12.741, 0.678], [1.51, 7.023, 8.413], [14.496, 14.236, 5.476], [4.635, 7.622, 9.15], [8.612, 10.046, 8.492], [14.548, 13.922, 11.659], [5.273, 12.705, 0.822], [3.832, 7.057, 4.6], [13.939, 3.253, 3.234], [10.967, 12.985, 9.777], [5.49, 3.71, 12.097], [2.867, 0.948, 7.983], [8.475, 11.045, 2.439], [9.991, 2.157, 13.867], [12.944, 9.868, 10.87], [3.297, 7.644, 12.794], [9.129, 5.828, 10.725], [5.416, 14.074, 4.858], [12.394, 3.636, 10.757], [5.773, 10.073, 6.033], [5.366, 10.912, 11.326], [0.503, 7.524, 12.392], [6.032, 1.49, 1.05], [9.184, 6.783, 1.678], [11.309, 4.853, 4.977], [8.887, 2.11, 10.005], [8.351, 2.204, 5.969], [14.294, 7.079, 4.689], [10.747, 12.852, 13.857], [10.532, 8.981, 5.004], [9.685, 9.834, 12.478], [6.498, 7.195, 13.514], [14.342, 11.706, 13.32], [2.475, 4.588, 7.319], [12.26, 7.073, 8.484], [1.21, 8.667, 1.751], [5.094, 3.118, 4.804], [1.623, 3.848, 10.94], [2.205, 11.348, 3.616], [9.371, 12.821, 5.614], [14.325, 1.686, 13.903], [14.174, 3.391, 7.343], [5.32, 8.962, 1.792], [12.774, 5.42, 0.545], [2.339, 4.883, 0.625], [6.855, 13.61, 8.651], [3.352, 0.203, 12.318], [11.908, 1.532, 7.209], [13.874, 10.7, 6.878], [7.42, 6.352, 4.909], [7.4, 14.204, 12.165], [12.797, 11.715, 2.987], [6.483, 4.225, 1.278], [2.719, 0.978, 2.229], [3.624, 11.19, 7.677], [1.087, 12.623, 9.295], [10.949, 0.909, 3.045]]}}, "structure_relaxed_by_dft": {"cubic_cell_side_angstrom": 14.717, "positions_angstrom": {"Ge": [[10.946, 7.116, 14.145], [1.78, 7.89, 5.968], [8.22, 0.329, 4.184], [9.097, 4.096, 1.878], [6.746, 8.987, 10.123], [1.818, 10.366, 5.849], [10.889, 3.351, 8.735], [10.805, 1.243, 11.654], [8.707, 11.755, 10.669], [3.313, 9.545, 10.747], [3.629, 13.622, 9.613], [10.76, 5.598, 7.461], [6.788, 12.674, 6.428], [5.057, 11.396, 3.22], [8.685, 6.993, 7.477], [13.336, 14.254, 3.294], [10.932, 11.362, 1.414], [12.823, 8.483, 6.173], [5.794, 1.252, 12.897], [8.832, 4.327, 4.405], [0.587, 2.118, 5.322], [11.942, 0.741, 0.613], [11.435, 10.688, 8.757], [0.193, 0.994, 1.799], [3.423, 11.867, 13.722], [11.668, 7.336, 3.013], [7.06, 10.629, 0.23], [8.667, 14.621, 0.218], [5.073, 5.546, 6.418], [7.726, 4.706, 13.425], [3.729, 3.148, 9.319], [0.405, 10.056, 9.361], [2.615, 2.941, 4.066], [0.472, 6.701, 0.123], [5.583, 1.415, 7.009], [9.378, 14.685, 8.127], [1.487, 4.991, 3.125], [14.606, 1.952, 9.836], [2.478, 2.534, 13.367], [3.282, 9.497, 0.159], [8.199, 8.125, 11.875]], "Te": [[7.455, 5.465, 9.237], [12.234, 9.148, 0.727], [1.457, 12.82, 0.559], [1.572, 7.063, 8.475], [14.566, 14.34, 5.611], [4.65, 7.748, 9.204], [8.718, 9.82, 8.463], [0.024, 14.011, 11.812], [5.31, 12.774, 0.713], [3.763, 7.023, 4.556], [14.028, 3.182, 3.164], [10.927, 13.136, 9.879], [5.649, 3.693, 12.046], [2.89, 0.918, 7.923], [8.558, 11.223, 2.486], [10.031, 2.281, 14.158], [12.877, 10.005, 10.912], [3.424, 7.648, 12.863], [9.536, 6.02, 11.057], [5.391, 14.319, 4.962], [12.491, 3.428, 10.887], [5.599, 10.322, 6.17], [5.564, 10.906, 11.455], [0.639, 7.575, 12.396], [5.925, 1.492, 0.854], [9.31, 6.817, 1.661], [11.317, 4.945, 4.99], [8.882, 2.267, 10.043], [8.392, 2.339, 6.09], [14.399, 7.032, 4.641], [10.979, 13.137, 14.16], [10.655, 9.089, 4.903], [9.693, 10.107, 12.66], [6.625, 7.179, 13.704], [14.461, 11.72, 13.361], [2.35, 4.578, 7.372], [12.415, 7.32, 8.484], [1.238, 8.713, 1.655], [5.08, 3.245, 4.87], [1.644, 3.727, 11.019], [2.26, 11.478, 3.547], [9.289, 13.009, 5.682], [14.6, 1.768, 13.983], [14.224, 3.385, 7.449], [5.368, 9.049, 1.823], [12.904, 5.44, 0.414], [2.361, 4.913, 0.587], [6.783, 13.752, 8.795], [3.49, 0.103, 12.251], [11.981, 1.486, 7.269], [14.033, 10.807, 6.816], [7.465, 6.517, 5.183], [7.833, 14.345, 12.352], [12.974, 11.706, 3.062], [6.456, 4.217, 1.231], [2.682, 0.795, 2.567], [3.468, 11.274, 7.735], [0.825, 12.8, 9.315], [11.035, 0.83, 3.202]]}}, "run_times": ["melt and quench on a learned NEP in LAMMPS, and an anneal on PET-MAD-S 1.6, 6 runs (100 atoms): 1,029 to 1,489 s each on 4 vCPUs (AMD EPYC).", "r²SCAN+rVV10 relaxation in VASP, 5 runs (100 atoms): 427 to 947 s each on 16 vCPUs (AMD EPYC).", "r²SCAN response to a field in VASP, 2 runs (100 atoms): 2,420 to 4,039 s each on 16 vCPUs (AMD EPYC, Intel Xeon).", "r²SCAN+rVV10 force constants in VASP, 2 runs (100 atoms): 514 to 825 s each on 16 vCPUs (AMD EPYC).", "r²SCAN+rVV10 elastic constants in VASP, 5 runs (100 atoms): 837 to 1,385 s each on 16 vCPUs (AMD EPYC, Intel Xeon).", "HSE06 levels in VASP, 3 runs (100 atoms): 156 to 191 s each on 16 vCPUs (AMD EPYC, Intel Xeon).", "r²SCAN optical spectrum in VASP, 3 runs (100 atoms): 464 to 550 s each on 16 vCPUs (AMD EPYC, Intel Xeon).", "r²SCAN response to a field in VASP, with no result: 56 s on 16 vCPUs (Intel Xeon)."]}